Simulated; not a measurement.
{"formula": "TlNiSbCl6", "space_group": "P312", "property": "effective masses", "method": {"name": "r²SCAN+U+rVV10 without spin–orbit coupling or phonons, as the bare bands' conductivity masses, averaged over each edge's carriers at 300 K", "program": "The DFT code and BoltzTraP2 26.3.1"}, "notes": ["A carrier's mass is the harmonic mean over directions.", "The distance to the next band is the least at one k-point, among the states within 0.1 eV of the edge.", "Spin–orbit coupling on its heavy atoms can change the masses markedly.", "The moments are held in their order, which a real crystal may have lost at 300 K. Another order, even of nearly the same energy, can halve or double a heavy mass.", "Values are capped at 50 mₑ. A heavier mass is only rough, and the interpolation's noise can make it far too light.", "These masses can depend strongly on the U, and with the same U two codes differed by a quarter in one of our tests. Real carriers in such a crystal may hop as small polarons, which are left out.", "The remaining notes are on the crystal's structure and ground state.", "In our tests on five chlorides and bromides, the gap in r²SCAN with a U was up to 1.5 eV too narrow.", "r²SCAN+U+rVV10 can choose the wrong magnetic order, or give one to a crystal that really has none."], "caution": "Some of these results are doubtful; see the notes after them.", "structure": {"cell": {"a": 6.592, "c": 6.871}, "sites": [["Tl", "1a", 0, 0, 0], ["Ni", "1d", "1/3", "2/3", 0.5], ["Sb", "1f", "2/3", "1/3", 0.5], ["Cl", "6l", 0.0275, 0.3812, 0.7092]], "relaxed_in": "r²SCAN+U+rVV10 (U = 2.4 eV on Ni)", "starting_structure": "a calculated one from the Alexandria database"}, "values": {"electron_mass_mₑ": 19, "electron_masses_by_direction_mₑ": {"in the ab plane": 13, "along c": "over 50"}, "electron_density_of_states_mass_mₑ": 13, "effective_density_of_conduction_states_at_300_K_per_cm3": 1.2e+21, "distance_to_the_next_conduction_band_of_its_spin_eV": 0.02, "hole_mass_mₑ": 2.4, "hole_masses_by_direction_mₑ": {"in the ab plane": 2.5, "along c": 2.1}, "hole_density_of_states_mass_mₑ": 2.2, "effective_density_of_valence_states_at_300_K_per_cm3": 7.9e+19, "distance_to_the_next_valence_band_of_its_spin_eV": 0.1}, "ground_state": {"method": "r²SCAN+U+rVV10", "program": "dft", "energy_above_hull_meV_per_atom": 65, "magnetic_order": "antiferromagnetic"}, "notes_on_the_results": {"notes": ["Electrons: 13.2 mₑ in the ab plane and 270 along c, with a harmonic mean of 19.3. Their density-of-states mass, with all bands and valleys, is 13.1 mₑ. At the edge's own wavevector, the next band of its spin lies 0.18 eV higher. Among the states within 0.1 eV of the edge, that vertical distance falls to about 0.02 eV.", "The magnetic cell is twice as large as the crystal's primitive cell. That folds the bands, so the next band can be the same one, brought from another wavevector."], "on_the_method": {"known_error": "We have no test on magnets or on bands as narrow as its electrons', whose masses depend strongly on the functional and the U, and whose real carriers often hop as small polarons."}}, "run_times": {"this_property": ["r²SCAN+U+rVV10 single point with band energies, 6 runs (18 atoms, 96 k-points, spin-polarised): from 17 s (bands at 1 k-point) to 4.5 min (bands at 320 k-points) on 16 vCPUs (Intel Xeon), summing to 11 min.", "BoltzTraP2, band interpolation and Boltzmann transport (18 atoms, 8 bands, 111 irreducible k-points): 3 s on 4 vCPUs (Intel Xeon).", "Together these used 2.9 vCPU-hours."]}}